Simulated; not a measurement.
{"formula": "Na2ZnRhF7", "space_group": "Imma", "property": "electric field gradients and quadrupole couplings", "method": {"name": "r²SCAN", "program": "dft", "known_error": "In our tests on 74 crystals, 83 quadrupole couplings of various elements lay typically 10% from the measured ones, and within 25% four times in five, though small ones can be far off."}, "notes": ["The gradients are for atoms at rest. Vzz is the tensor's principal value of largest size. A coupling is the size of eQVzz/h, for the isotope's tabulated quadrupole moment Q (Stone, IAEA, INDC(NDS)-0833, 2021). A site's number counts its element's sites in the structure's order.", "The remaining notes are on the crystal's structure and ground state.", "In our tests on compounds of Rh, Ir, Pd, Pt or Au with oxygen or a halogen, the gap in r²SCAN was typically 30 to 50% narrower than HSE06's, which may itself be too wide."], "structure": {"cell": {"a": 7.254, "b": 10.374, "c": 7.426}, "sites": [["Na", "4a", 0, 0, 0], ["Na", "4c", 0.25, 0.25, 0.25], ["Zn", "4d", 0.25, 0.25, 0.75], ["Rh", "4b", 0, 0, 0.5], ["F", "4e", 0, 0.25, 0.8449], ["F", "8h", 0, 0.095, 0.2662], ["F", "16j", 0.2084, 0.1168, 0.5549]], "relaxed_in": "r²SCAN", "starting_structure": "a calculated one from the Open Quantum Materials Database"}, "values": {"sites": {"Na1": {"Vzz_1e21_V_per_m2": -1.43, "asymmetry": 0.78, "Vzz_axis": "towards a neighbouring F", "isotope": "23Na", "quadrupole_coupling_size_MHz": 3.59, "highest_NQR_line_MHz": 1.97}, "Na2": {"Vzz_1e21_V_per_m2": 0.89, "asymmetry": 0.06, "Vzz_axis": "at 79° to its shortest bond (to F)", "isotope": "23Na", "quadrupole_coupling_size_MHz": 2.23, "highest_NQR_line_MHz": 1.12}, "Zn": {"Vzz_1e21_V_per_m2": -3.8, "asymmetry": 0.19, "isotope": "67Zn", "quadrupole_coupling_size_MHz": 11.2, "highest_NQR_line_MHz": 3.34}, "Rh": {"Vzz_1e21_V_per_m2": -4.75, "asymmetry": 0.25}, "F1": {"Vzz_1e21_V_per_m2": 7.85, "asymmetry": 0.31}, "F2": {"Vzz_1e21_V_per_m2": 14.3, "asymmetry": 0.01}, "F3": {"Vzz_1e21_V_per_m2": 13.7, "asymmetry": 0.33}}}, "ground_state": {"method": "r²SCAN", "program": "dft", "energy_above_hull_meV_per_atom": 0, "magnetic_order": "none"}, "run_times": {"this_property": ["r²SCAN single point with electric field gradients (22 atoms, 5×5×5 k-mesh): 22 s on 4 vCPUs (Intel Xeon)."]}}